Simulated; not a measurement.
{"formula": "Pd2PtAu", "space_group": "R-3m", "property": "optical response and colour of a metal", "method": {"name": "r²SCAN", "program": "dft", "known_error": "In our tests on 21 metals, its reflectance near 633 nm missed the measured one by 4 percentage points in the median, but by 19 to 28 in copper, TiN and AuAl₂, and in an earlier test by 38 in VN."}, "notes": ["The spectrum is that of independent particles, without local fields or spin–orbit coupling. The free electrons' damping isn't calculated, but taken as 0.1 eV. The transitions between bands are smeared by 0.1 eV, and their lifetimes, which would smooth peaks and dips, are left out.", "A reflectance is a flat surface's at normal incidence, and the colour is that of its mirror reflection in daylight. They and ε are means over polarisations. The film is free-standing and has that mean ε, and the sunlight is AM1.5G. The sphere is far smaller than the wavelength, and a value for a range is a mean over photon energy.", "r²SCAN puts the filled d bands of Au too high, so any transitions from them begin too low, in a true metal by some tenths of an eV. These are the figures of the magnetic order that is given, and can change much with that order. The plasma energy and colour can be far off if the moments are false.", "The lowest plasmon is taken as the first energy at which ε₁ rises through zero with an ε₂ under 2, or under 5 if that zero is sharp."], "caution": "The crystal's structure or ground state is in some doubt; see the notes after the results.", "structure": {"cell": {"a": 2.803, "c": 27.582}, "sites": [["Pd", "6c", 0, 0, 0.2516], ["Pt", "3a", 0, 0, 0], ["Au", "3b", 0, 0, 0.5]], "relaxed_in": "r²SCAN", "starting_structure": "a calculated one from the Alexandria database"}, "values": {"unscreened_plasma_energy_of_free_electrons_eV": 6.08, "least_unscreened_plasma_energy_over_polarisations_eV": 5.17, "polarisation_of_plasmon_and_onset": "across c", "lowest_plasmon_eV": null, "interband_onset_eV": null, "reflectance_percent": {"450 nm": 65, "550 nm": 68, "633 nm": 70, "650 nm": 71}, "permittivity_at_633_nm": {"ε1": -15, "ε2": 20}, "interband_ε2": {"0.5 eV": 118, "0.75 eV": 61, "1 eV": 37, "1.25 eV": 33, "1.5 eV": 29, "2 eV": 19, "3 eV": 10, "5 eV": 4.4}, "plasmonic_quality_−ε1/ε2_at_633_nm": 0.74, "colour_CIELAB": {"L*": 86, "a*": 0, "b*": 2, "C*": 2}, "sunlight_absorbed_by_an_opaque_piece_percent": 27, "daylight_through_a_10_nm_film_percent": 21, "width_of_hyperbolic_range_eV": 0.0, "absorption_of_a_small_sphere_in_water_um2_per_um3": {"400 to 700 nm": 15, "700 to 1350 nm": 3.2}, "mean_interband_ε2_from_800_to_2500_nm": 49}, "ground_state": {"method": "r²SCAN", "program": "dft", "energy_above_hull_meV_per_atom": 38, "magnetic_order": "ferromagnetic", "kind_of_order_is_decided_in_this_method": false}, "notes_on_the_results": {"notes": ["The free electrons' plasma energy is 6.08 eV (6.5 across c and 5.2 along c). The plasmon is given for light polarised across c, where the crystal conducts best. That polarisation's ε₁ first rises through zero at 7.09 eV, but with an ε₂ of 3.4 that is too damped to count as a plasmon. With such a loss a zero counts only if its width is under a fifth of its energy, and this one's width is 5.39 eV. That polarisation has no plasmon up to 24 eV.", "For light polarised across c, the ε₂ of the transitions between bands is already over 1 at 0.3 eV, the lowest energy that is looked at, so no onset is given.", "The absorption of a small sphere of it in water has no strong, clear peak between 0.5 and 5 eV, but rises to 105 μm² per μm³ by 5 eV. The sphere's plasmon needs ε₁ near −3.5 and a small ε₂.", "From 6.23 eV to 7.09 eV, ε₁ is negative for one polarisation and positive for another. But to count as hyperbolic it has to be larger in size than ε₂ in both, and no such range is 0.05 eV wide. Within that stretch it comes nearest at 6.40 eV, where ε is −0.28 + 4.1i across c and 0.30 + 3.4i along c.", "The remaining notes are on the crystal's structure and ground state.", "The magnetic order is undecided, since the lowest states are too close to rank with confidence. DFT often gives a metal weak moments that the real one lacks, so this one's may not be real.", "The moments vanish in a run with spin–orbit coupling, so the magnetic order that is given may exist only without it."]}, "run_times": {"this_property": ["r²SCAN single point with independent-particle optics (4 atoms, 3,456 k-points, 75 bands, k·p interpolation between the k-points, spin-polarised): 60 s on 16 vCPUs (AMD EPYC)."]}}